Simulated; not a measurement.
{"formula": "Na2ReF7", "space_group": "C2/c", "property": "electric field gradients and quadrupole couplings", "method": {"name": "r²SCAN", "program": "dft", "known_error": "In our tests on 74 crystals, none a known magnet or with a U, 83 quadrupole couplings lay typically 10% from the measured ones, but small ones can be far off, and in four salts with nearly degenerate d orbitals Fe's Mössbauer splittings were mostly 1.6 to 3 times too large."}, "notes": ["The gradients are for atoms at rest. Vzz is the tensor's principal value of largest size. A coupling is the size of eQVzz/h, for the isotope's tabulated quadrupole moment Q (Stone, IAEA, INDC(NDS)-0833, 2021). A site's number counts its element's sites in the structure's order. The gradients are calculated with harder PAW data than usual, which can change the gradients at elements other than Re by about a tenth.", "Spin–orbit coupling is left out, which can move the gradients at and beside Re. In our tests it moved some heavy elements' by next to nothing, and Bi's in Bi₂Se₃ by over half.", "The gradients are those of the magnetic state, whose order, uneven filling of the orbitals or slight distortion can give a site a gradient or an asymmetry that the structure's symmetry forbids. Where it makes a site's atoms differ, the largest is given. An NQR line leaves out the hyperfine field of that order, which would split it.", "The remaining notes are on the crystal's structure and ground state.", "With spin–orbit coupling a gap in r²SCAN is usually too narrow, so it needn't be nearer the real one than the gap without.", "The magnetic orders were compared without spin–orbit coupling, which is strong on Re, and can change which is lowest.", "r²SCAN can choose the wrong magnetic order, or give one to a crystal that really has none."], "caution": "The crystal's structure or ground state is in some doubt; see the notes after the results.", "values": {"sites": {"Na": {"Vzz_1e21_V_per_m2": 0.66, "asymmetry": 0.19, "isotope": "23Na", "quadrupole_coupling_size_MHz": 1.65, "highest_NQR_line_MHz": 0.832}, "Re": {"Vzz_1e21_V_per_m2": -18.2, "asymmetry": 0.53, "Vzz_axis": "at 19° to its shortest bond (to F)", "isotope": "187Re", "quadrupole_coupling_size_MHz": 854, "highest_NQR_line_MHz": 244}, "F1": {"Vzz_1e21_V_per_m2": 13.0, "asymmetry": 0.26}, "F2": {"Vzz_1e21_V_per_m2": 13.2, "asymmetry": 0.13}, "F3": {"Vzz_1e21_V_per_m2": 16.1, "asymmetry": 0.1}, "F4": {"Vzz_1e21_V_per_m2": 13.7, "asymmetry": 0.19}}}, "structure": {"cell": {"a": 12.469, "b": 6.135, "c": 8.615, "beta": 128.01}, "sites": [["Na", "8f", 0.1927, 0.0806, 0.2887], ["Re", "4e", 0, 0.6261, 0.25], ["F", "4e", 0, 0.9428, 0.25], ["F", "8f", 0.0872, 0.3272, 0.027], ["F", "8f", 0.1192, 0.3723, 0.3766], ["F", "8f", 0.1627, 0.2995, 0.7774]], "relaxed_in": "r²SCAN", "starting_structure": "a calculated one from the Alexandria database"}, "ground_state": {"method": "r²SCAN", "program": "dft", "energy_above_hull_meV_per_atom": 2, "magnetic_order": "antiferromagnetic"}, "notes_on_the_results": {"notes": ["By Löwdin's projections, Re's d orbitals hold 4.38 electrons, and dxy + dx²−y² − (dxz + dyz)/2 − dz² is −0.33, with z along the axis of Vzz. These counts move charge from anions to cations, so they compare only between sites with like neighbours, and to about 0.03 electron. A positive imbalance makes Vzz more positive, but uneven p orbitals, which aren't counted, often outweigh it.", "The remaining notes are on the crystal's structure and ground state.", "Without a U, the gap in r²SCAN of a compound with moments on an open d shell can be several times too narrow."]}, "run_times": {"this_property": ["r²SCAN single point with electric field gradients (20 atoms, 144 k-points, spin-polarised, 800 eV cutoff): 2.0 min on 16 vCPUs (Intel Xeon).", "r²SCAN single point (20 atoms, 144 k-points, spin-polarised): 48 s on 16 vCPUs (AMD EPYC).", "Together these used 45 vCPU-minutes."]}}